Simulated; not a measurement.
{"formula": "Sc2VFe3", "space_group": "P6_3/mmc", "property": "relaxed structure and formation energy", "method": {"name": "r²SCAN", "program": "dft", "known_error": "On magnetic metals in our tests, it missed measured formation enthalpies by 0.08 eV per atom and volumes by 2% on average. Its competing phases and elements may have used any of our builds. Put on one zero, their energies agreed within 0.13 meV per atom in nine of ten, but about one magnetic run in fifty ended in another state."}, "notes": ["A learned potential took the relaxation's first steps, and DFT finished it. No distortion of lower symmetry was looked for, except any that an order of spins or orbitals brings, so the crystal may be unstable against one.", "The hull is built from a list of measured and predicted phases of these elements, in the same method. Most of those were relaxed by a learned potential and then loosely by DFT, which in a few left the potential's cell as it was.", "In our tests the cohesive energies of 22 transition metals missed by 0.4 eV per atom on average, and a compound carries its elements' errors in proportion.", "The states at the Fermi level are averaged over about 0.1 eV.", "The formation energy is relative to hcp Sc (ferromagnetic in r²SCAN, unlike the real metal; the moments lower that metal by about 40 meV per Sc atom), bcc V and ferromagnetic bcc Fe.", "Our list of phases has no other structure of this formula, so none was compared.", "r²SCAN puts the magnetic metals Cr, Fe and Co too low in energy beside many of their compounds, so one that has been made can seem unstable, most of all where that element is among its competing phases. In our tests, the formation energies of CoSb, Co₂P, Zr₂Co, HfCo₂, FeGe, FeSi and Cr₃Si lay about 0.1 to 0.2 eV per atom above measured ones, but those of Pt's alloys with Cr or Fe (CrPt₃, FePt, FePt₃ and Fe₃Pt) lay about as far below.", "r²SCAN can give a metal moments that are too large, or that the real one lacks, and can choose the wrong order."], "structure": {"cell": {"a": 5.098, "c": 8.135}, "sites": [["Sc", "4f", "1/3", "2/3", 0.0646], ["V", "2a", 0, 0, 0], ["Fe", "6h", 0.8282, 0.6564, 0.25]], "relaxed_in": "r²SCAN", "before_relaxation": {"source": "a calculated one from the Alexandria database", "space_group": "P6_3/mmc", "cell": {"a": 5.069, "c": 7.809}, "sites": [["Sc", "4f", "1/3", "2/3", 0.0621], ["V", "2a", 0, 0, 0], ["Fe", "6h", 0.8283, 0.6566, 0.25]]}}, "values": {"formation_energy_eV_per_atom": -0.123, "energy_above_hull_meV_per_atom": 5, "cohesive_energy_eV_per_atom": 4.58, "band_gap_eV": 0.0, "states_at_fermi_level_per_eV_per_atom": 0.74, "unenhanced_sommerfeld_coefficient_mJ_per_K2_per_mol_of_atoms": 1.74, "density_g_per_cm3": 5.59, "volume_Å3_per_atom": 15.26, "magnetic_order": "ferrimagnetic", "kind_of_order_is_decided_in_this_method": true, "net_moment_μB_per_formula_unit": 2.63, "dimensions_of_bonding": 3, "is_polar": false, "nearest_neighbours_Å": {"Fe–Fe": 2.47, "V–Fe": 2.54, "Sc–Fe": 2.93}, "neighbours": {"Sc": "9 Fe (3 at 2.93 and 6 at 2.96 Å), 3 V at 2.99 Å and 4 Sc (1 at 3.02 and 3 at 3.13 Å)", "V": "6 Fe at 2.54 Å and 6 Sc at 2.99 Å [icosahedron]", "Fe": "4 Fe (2 at 2.47 and 2 at 2.63 Å), 2 V at 2.54 Å and 6 Sc (2 at 2.93 and 4 at 2.96 Å) [icosahedron]"}, "lowest_mixture_of_other_formulas": [{"formula": "ScFe2", "space_group": "Fd-3m", "share_of_atoms": 0.667, "formation_energy_eV_per_atom": -0.164, "structure_is_from": "the Materials Project"}, {"formula": "V3Fe", "space_group": "P4/mmm", "share_of_atoms": 0.222, "formation_energy_eV_per_atom": -0.085, "structure_is_by_analogy": true}, {"formula": "Sc", "share_of_atoms": 0.111}], "energy_above_that_mixture_meV_per_atom": 5}, "notes_on_the_results": {"notes": ["The relaxed crystal is itself among the listed phases, one from Alexandria."]}, "run_times": {"relaxation_and_ground_state": ["The learned potential PET-OMat, first guess at the structure, which DFT may not use (12 atoms): 14 s on 4 vCPUs (AMD EPYC).", "r²SCAN single point, 2 runs (12 atoms, spin-polarised): 24 s (75 k-points) and 34 s (245 k-points, light settings) on 4 vCPUs (AMD EPYC).", "r²SCAN relaxation, 2 runs (12 atoms, 320 k-points, spin-polarised): 16 s (7 steps) and 36 s (9 steps) on 16 vCPUs (AMD EPYC).", "r²SCAN single point, 8 runs (12 atoms, light settings): from 6 s (245 k-points) to 30 s (245 k-points, spin-polarised) on 4 vCPUs (AMD EPYC), summing to 2.1 min.", "r²SCAN single point, 21 runs (spin-polarised): from 7 s to 46 s (both of those: 12 atoms, 245 k-points, light settings) on 16 vCPUs (AMD EPYC), summing to 8.9 min.", "r²SCAN single point with band energies (12 atoms, 600 k-points, bands at 125 k-points, spin-polarised): 24 s on 16 vCPUs (AMD EPYC).", "Together these used 2.9 vCPU-hours."]}}